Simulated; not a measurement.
{"formula": "BaGa2O(BO3)2", "space_group": "R32", "property": "effective masses", "method": {"name": "r²SCAN without spin–orbit coupling or phonons, as the bare bands' conductivity masses, averaged over each edge's carriers at 300 K", "program": "The DFT code and BoltzTraP2 26.3.1", "known_error": "We have no test on bands as narrow as its holes', whose masses depend strongly on the functional, and whose real carriers often hop as small polarons, while in our tests the electrons' masses of 12 semiconductors were 8% off HSE06's."}, "notes": ["A carrier's mass is the harmonic mean over directions.", "The distance to the next band is the least at one k-point, among the states within 0.1 eV of the edge.", "Coordinates of k are in the reciprocal axes of the conventional cell.", "The remaining notes are on the crystal's structure and ground state.", "The gap in r²SCAN is typically 20 to 30% too narrow, by our tests."], "structure": {"cell": {"a": 5.034, "c": 25.68}, "sites": [["Ba", "3a", 0, 0, 0], ["Ga", "6c", 0, 0, 0.4321], ["B", "6c", 0, 0, 0.263], ["O", "3b", 0, 0, 0.5], ["O", "18f", 0.0357, 0.4297, 0.9327]], "relaxed_in": "r²SCAN", "starting_structure": "a calculated one from the Alexandria database"}, "values": {"electron_mass_mₑ": 0.57, "electron_masses_by_direction_mₑ": {"in the ab plane": 0.57, "along c": 0.58}, "electron_density_of_states_mass_mₑ": 0.57, "effective_density_of_conduction_states_at_300_K_per_cm3": 1.1e+19, "conduction_bottom_at": "Γ", "distance_to_the_next_conduction_band_eV": 1.93, "hole_mass_mₑ": 21, "hole_masses_by_direction_mₑ": {"in the ab plane": 34, "along c": 12}, "hole_density_of_states_mass_mₑ": 25, "effective_density_of_valence_states_at_300_K_per_cm3": 3.2e+21, "valence_top_at": "zone-boundary point k = (0.5, 0, 0.5)", "distance_to_the_next_valence_band_eV": 0.0}, "ground_state": {"method": "r²SCAN", "program": "dft", "energy_above_hull_meV_per_atom": 55, "magnetic_order": "none"}, "notes_on_the_results": {"notes": ["The remaining notes are on the crystal's structure and ground state.", "The crystal lies 55 meV per atom above another structure of this formula, a measured one (COD 6000028) in space group Cmcm."]}, "run_times": {"this_property": ["r²SCAN single point with band energies, 3 runs (12 atoms, 49 k-points): from 7 s (bands at 1 k-point) to 15 s (bands at 35 k-points) on 4 vCPUs (AMD EPYC), summing to 36 s.", "r²SCAN single point with band energies, 3 runs (12 atoms, 49 k-points): from 13 s (bands at 173 k-points) to 19 s (bands at 320 k-points) on 16 vCPUs (AMD EPYC), summing to 49 s.", "BoltzTraP2, band interpolation and Boltzmann transport (12 atoms, 4 bands, 232 irreducible k-points): 5 s on 4 vCPUs (AMD EPYC).", "Together these used 16 vCPU-minutes."]}}